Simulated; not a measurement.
{"formula": "Rh3AgIn4", "space_group": "R-3m", "property": "Bader charges", "method": {"name": "r²SCAN, with Bader's analysis of the density", "program": "our DFT code", "known_error": "In our tests on over 100 crystals, our DFT code's and VASP's mean charges of an element differed by 0.01 e in the median, and by about 0.3 e at most, in perchlorates, where our DFT code's match a calculation with all the electrons."}, "notes": ["Sites are numbered by element in the order of the structure's list, and are given only where an element's atoms differ by 0.05 e or more.", "A Bader charge is not an oxidation state: in a salt it's usually smaller, and in an alloy it also counts how the atoms share the space.", "Our own script averages the atoms' charges, and gives any maximum of the density on a bond between two like atoms of a non-metal or metalloid to those atoms.", "Electrons between the atoms, as in an electride, count as an atom's unless the density has a maximum there."], "values": {"mean_charges_e": {"Rh": -0.74, "Ag": -0.21, "In": 0.61}, "charges_of_unlike_sites_e": {"Rh1": -0.68, "Rh2": -0.77, "In1": 0.57, "In2": 0.65}, "mean_basin_volumes_Å3": {"Rh": 18.7, "Ag": 17.3, "In": 15.9}}, "structure": {"cell": {"a": 4.58, "c": 22.651}, "sites": [["Rh", "3a", 0, 0, 0], ["Rh", "6c", 0, 0, 0.2499], ["Ag", "3b", 0, 0, 0.5], ["In", "6c", 0, 0, 0.122], ["In", "6c", 0, 0, 0.372]], "relaxed_in": "r²SCAN", "starting_structure": "a calculated one from the Alexandria database"}, "ground_state": {"method": "r²SCAN", "program": "our DFT code", "energy_above_hull_meV_per_atom": 79, "magnetic_order": "none"}, "run_times": {"this_property": ["Our DFT code, r²SCAN single point with Bader charges (8 atoms, 864 k-points): 21 s on 4 vCPUs (AMD EPYC)."]}}